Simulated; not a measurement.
{"formula": "La2AgO", "space_group": "Cmcm", "property": "plasma frequency and Fermi velocity", "method": {"name": "r²SCAN", "program": "The DFT code and BoltzTraP2 26.3.1", "known_error": "In our tests on 28 metals, its plasma frequencies missed the measured ones by 13% in the median and were mostly too high, most of all in the magnets Fe and FeSn, at 1.7 and 2.6 times the measured."}, "notes": ["BoltzTraP2 interpolated the bands from 3263 irreducible k-points. The sums over the Fermi surface are at 300 K, without spin–orbit coupling. The plasma frequency is Drude's, unscreened. All electrons are taken to have one mean free path λ, which isn't calculated. Correlations that make electrons heavier are left out.", "These are the figures of the magnetic order that is given, and can change much with that order."], "values": {"plasma_frequency_eV": 2.36, "rms_fermi_velocity_1e5_m_per_s": 2.72, "resistivity_times_mean_free_path_1e-16_ohm_m2": 27.2, "lowest_plasma_frequency_eV": 1.65, "highest_plasma_frequency_eV": 2.97, "resistivity_times_mean_free_path_along_best_axis_1e-16_ohm_m2": 16.5, "resistivity_times_mean_free_path_along_worst_axis_1e-16_ohm_m2": 57.3}, "structure": {"cell": {"a": 3.798, "b": 18.731, "c": 5.09}, "sites": [["La", "4c", 0, 0.1002, 0.25], ["La", "4c", 0, 0.29, 0.25], ["Ag", "4c", 0, 0.461, 0.25], ["O", "4c", 0, 0.6912, 0.25]], "relaxed_in": "r²SCAN", "starting_structure": "a calculated one from the Open Quantum Materials Database"}, "ground_state": {"method": "r²SCAN", "program": "dft", "energy_above_hull_meV_per_atom": null, "magnetic_order": "antiferromagnetic"}, "notes_on_the_results": {"notes": ["The plasma frequency is 2.97 eV along c, 2.28 along a and 1.65 along b, with a root mean square of 2.36. On their own k-mesh, these sums have 0.65 states per eV and atom at the Fermi level.", "The resistivity times λ is 16.5 × 10⁻¹⁶ Ω m² along c, 31.3 along a and 57.3 along b, with a harmonic mean of 27.2.", "The remaining notes are on the crystal's structure and ground state.", "The spin density's absolute value adds up to 0.76 μB per formula unit, and the moments within atomic spheres, without their signs, to 0.11. Before it's relaxed, this state lies 6.0 meV per atom below the one without spin. DFT often gives a metal weak moments that the real one lacks, so this one's may not be real.", "The energy above the hull has no value, since the competing phases weren't searched for spins that no one atom holds, which could lower them too. The crystal's state without spin lies at least 79 meV per atom above the hull, by our list of measured and predicted phases in the same method, and perhaps much more."]}, "run_times": {"this_property": ["r²SCAN single point with band energies (16 atoms, 240 k-points, bands at 63 k-points, spin-polarised): 4.2 min on 4 vCPUs (Intel Xeon).", "r²SCAN single point with band energies, 14 runs (16 atoms, 240 k-points, spin-polarised): from 1.9 min (bands at 320 k-points) to 6.2 min (bands at 543 k-points) on 16 vCPUs (Intel Xeon), summing to 48 min.", "BoltzTraP2, band interpolation and Boltzmann transport, 4 runs (16 atoms, 16 bands): from 3 s (63 irreducible k-points) to 10 s (1,140 irreducible k-points) on 4 vCPUs (AMD EPYC), summing to 22 s.", "BoltzTraP2, band interpolation and Boltzmann transport (16 atoms, 16 bands, 3,263 irreducible k-points): 32 s on 32 vCPUs (AMD EPYC).", "Together these used 13 vCPU-hours."]}}